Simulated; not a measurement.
{"material": "amorphous La₁O₁.₂₉N₀.₁₄ on 4H-SiC", "family": "amorphous insulators on GaN and silicon carbide", "design": {"channel": "4H-SiC", "host": "La", "guest": "La", "share": 0.1, "nitrogen": 0.1}, "what": "one cell of amorphous La₁O₁.₂₉N₀.₁₄", "formula": "La37N5O48", "method": "Quenched from the melt with the learned potential PET-MAD, which also gave the vibrations, and relaxed with its cell in r²SCAN (our DFT code). The gap with vibrations is from one snapshot, so its difference from the gap at rest is noisy. A gap is at Γ. It passes over one filled level for every 20 anions, and up to as many empty ones that are spread over fewer than ten atoms. The optical permittivity is from r²SCAN in VASP.", "check_against_measurements": {"summary": "Barriers for holes were compared with 18 photoemission values from three groups, mostly of simple oxides on GaN. A change of insulator within one group's values was 0.63 eV off, against 1.03 eV for predicting no change, but among the metal oxides alone it was hardly better than predicting no change. Barriers for electrons failed the same check (1.6 eV off, no better than no change), and oxynitrides, the interface's own dipole and the other properties are unchecked.", "properties": {"barrier for holes": {"bar": "missed, with an error in a change of 0.63 eV, where 0.5 was allowed and predicting no change gives 1.03", "least_change_taken_as_resolved": "0.65 eV"}}, "failed": {"barrier for electrons": "an error in a change of 1.63 eV, against a bar of 0.50 and 1.60 for predicting no change"}}, "known_limit": "Against 12 measured cases on GaN and SiC, ten of this method's conduction edges were within about 0.8 eV, as often high as low. MgO's was about 3 eV too low, and that of an oxide of Al and Ti 1.5 eV too high. So a change in the barrier for electrons between insulators was no better than predicting none.", "caveats": ["By our own rule, a cell is partly crystallised if its cations' strongest Bragg peak is over half a perfect crystal's. Glassy ones have 0.15 to 0.4 of it, and some lie between.", "The hybrid's gaps of these glasses can miss those of real films by about 2 eV either way. Silica's is 9.9 eV against a measured 8.9 (Afanas'ev and Stesmans, 2000), and MgO's barriers on GaN are 2.3 eV for holes and 0.1 for electrons, against a measured 1.2 and 2.8 (Supardan and colleagues, 2019)."], "quench_ps": 14.4, "partly_crystallised": true, "density_g_cm3": 6.379, "optical_permittivity_zz": 4.72, "gap_ev": {"r2scan": 3.051, "hse06": 3.85, "dielectric_dependent_pbe0": 4.29, "dielectric_dependent_pbe0_with_vibrations": 3.926}, "cations": {"La": {"anions_around": 6.297, "median_bond_angstrom": 2.468}}, "largest_force_left_ev_angstrom": 0.029, "structure_from_learned_potential": {"lattice_angstrom": [[11.567, 0.0, 0.0], [0.0, 11.567, 0.0], [0.0, 0.0, 11.567]], "sites_fractional": [["La", 0.5416, 0.4442, 0.3401], ["O", 0.1424, 0.7668, 0.4389], ["O", 0.5088, 0.1529, 0.1735], ["La", 0.135, 0.0701, 0.8804], ["La", 0.5557, 0.9106, 0.5795], ["N", 0.9414, 0.9989, 0.2956], ["La", 0.733, 0.66, 0.5744], ["O", 0.0931, 0.5451, 0.0506], ["O", 0.6046, 0.2076, 0.9279], ["O", 0.9921, 0.3187, 0.8278], ["O", 0.2174, 0.3333, 0.9772], ["La", 0.6935, 0.7659, 0.8707], ["O", 0.0807, 0.5643, 0.7799], ["O", 0.8254, 0.1632, 0.6665], ["La", 0.5126, 0.6957, 0.0908], ["La", 0.6616, 0.2823, 0.1224], ["O", 0.7054, 0.3117, 0.3274], ["La", 0.8767, 0.4383, 0.3973], ["La", 0.8105, 0.2077, 0.8701], ["O", 0.2324, 0.4447, 0.5961], ["O", 0.3698, 0.9294, 0.473], ["La", 0.9622, 0.8602, 0.4309], ["O", 0.4634, 0.3964, 0.0922], ["O", 0.3054, 0.7143, 0.008], ["O", 0.3938, 0.5405, 0.4331], ["O", 0.185, 0.209, 0.4705], ["N", 0.4725, 0.3383, 0.6937], ["La", 0.6046, 0.9831, 0.1095], ["La", 0.9212, 0.9726, 0.0936], ["La", 0.6543, 0.2904, 0.6018], ["La", 0.0652, 0.6363, 0.242], ["La", 0.2193, 0.9073, 0.6156], ["N", 0.7673, 0.1111, 0.1318], ["O", 0.3247, 0.0603, 0.9762], ["La", 0.4455, 0.0772, 0.3508], ["O", 0.5729, 0.6981, 0.7102], ["O", 0.3983, 0.954, 0.7108], ["La", 0.7811, 0.1132, 0.3472], ["La", 0.0241, 0.3467, 0.0675], ["La", 0.8552, 0.9527, 0.6994], ["O", 0.8752, 0.6546, 0.9386], ["O", 0.6268, 0.5885, 0.9567], ["O", 0.1964, 0.1838, 0.723], ["La", 0.3643, 0.7556, 0.8186], ["O", 0.7202, 0.3748, 0.7703], ["O", 0.6256, 0.9795, 0.3163], ["O", 0.5542, 0.7414, 0.4589], ["O", 0.9278, 0.4748, 0.209], ["La", 0.3576, 0.2085, 0.5914], ["La", 0.4378, 0.5413, 0.6257], ["La", 0.691, 0.7824, 0.3155], ["O", 0.6615, 0.9574, 0.7686], ["O", 0.8682, 0.6839, 0.3604], ["O", 0.2759, 0.0589, 0.2337], ["O", 0.0673, 0.1221, 0.0769], ["O", 0.3644, 0.53, 0.8445], ["La", 0.0218, 0.206, 0.6005], ["La", 0.2695, 0.8999, 0.1], ["La", 0.3295, 0.2198, 0.1047], ["La", 0.494, 0.0492, 0.8506], ["La", 0.2403, 0.4049, 0.386], ["O", 0.8139, 0.3801, 0.0048], ["N", 0.1755, 0.8693, 0.8219], ["O", 0.8353, 0.7459, 0.7216], ["O", 0.94, 0.2455, 0.4174], ["O", 0.6243, 0.5938, 0.2302], ["N", 0.7038, 0.8024, 0.1032], ["O", 0.172, 0.3152, 0.2146], ["O", 0.5028, 0.8633, 0.9461], ["La", 0.5441, 0.4104, 0.8784], ["La", 0.0998, 0.1361, 0.2999], ["La", 0.1044, 0.6055, 0.5813], ["La", 0.0706, 0.7164, 0.9247], ["O", 0.0763, 0.8141, 0.1124], ["O", 0.4324, 0.8399, 0.2118], ["O", 0.6328, 0.4811, 0.5189], ["O", 0.0695, 0.5104, 0.4084], ["O", 0.2606, 0.5955, 0.2449], ["O", 0.2978, 0.709, 0.623], ["La", 0.7893, 0.5769, 0.0958], ["La", 0.3546, 0.7383, 0.3882], ["O", 0.026, 0.999, 0.5833], ["La", 0.2908, 0.5158, 0.0585], ["O", 0.9257, 0.0268, 0.8805], ["La", 0.8838, 0.4961, 0.7985], ["La", 0.2006, 0.3946, 0.7907], ["O", 0.5449, 0.1174, 0.5464], ["O", 0.4155, 0.2852, 0.3984], ["O", 0.8957, 0.5194, 0.594], ["O", 0.769, 0.8754, 0.5146]]}, "structure_after_r2scan": {"lattice_angstrom": [[11.481, -0.027, 0.124], [-0.027, 11.06, 0.002], [0.124, 0.002, 12.256]], "sites_fractional": [["La", 0.5493, 0.449, 0.3588], ["O", 0.1473, 0.774, 0.4537], ["O", 0.5041, 0.1622, 0.1775], ["La", 0.1324, 0.0741, 0.883], ["La", 0.559, 0.9179, 0.5774], ["N", 0.936, 0.9856, 0.2946], ["La", 0.7378, 0.6592, 0.5736], ["O", 0.0855, 0.5475, 0.0489], ["O", 0.6028, 0.2052, 0.9368], ["O", 0.9941, 0.3172, 0.8486], ["O", 0.2157, 0.3253, 0.9708], ["La", 0.691, 0.767, 0.8623], ["O", 0.0832, 0.5673, 0.776], ["O", 0.8408, 0.1677, 0.6781], ["La", 0.514, 0.6854, 0.0923], ["La", 0.657, 0.2972, 0.123], ["O", 0.7088, 0.3202, 0.3161], ["La", 0.8759, 0.4441, 0.3935], ["La", 0.8112, 0.2056, 0.8762], ["O", 0.218, 0.4245, 0.5959], ["O", 0.3739, 0.934, 0.4757], ["La", 0.9598, 0.8597, 0.4381], ["O", 0.4589, 0.4039, 0.0702], ["O", 0.3073, 0.7158, 0.0034], ["O", 0.3812, 0.5426, 0.4395], ["O", 0.189, 0.1909, 0.4624], ["N", 0.4746, 0.3275, 0.697], ["La", 0.6008, 0.9853, 0.1102], ["La", 0.9135, 0.9665, 0.0981], ["La", 0.6675, 0.2842, 0.6145], ["La", 0.0681, 0.6351, 0.2367], ["La", 0.2212, 0.9137, 0.6191], ["N", 0.7642, 0.1164, 0.1356], ["O", 0.3223, 0.0526, 0.982], ["La", 0.4403, 0.0828, 0.3481], ["O", 0.5696, 0.691, 0.7113], ["O", 0.4019, 0.9949, 0.6966], ["La", 0.7733, 0.1165, 0.34], ["La", 0.0184, 0.3407, 0.0644], ["La", 0.8609, 0.9536, 0.7013], ["O", 0.8749, 0.6661, 0.9301], ["O", 0.6271, 0.5908, 0.9552], ["O", 0.1901, 0.1751, 0.7178], ["La", 0.3635, 0.7529, 0.8221], ["O", 0.7203, 0.3757, 0.7785], ["O", 0.6205, 0.9784, 0.3134], ["O", 0.5566, 0.7315, 0.4581], ["O", 0.9248, 0.4826, 0.2104], ["La", 0.3626, 0.1987, 0.5946], ["La", 0.4365, 0.5436, 0.6229], ["La", 0.6877, 0.7789, 0.3128], ["O", 0.6591, 0.9656, 0.7617], ["O", 0.8517, 0.6762, 0.3895], ["O", 0.2711, 0.0562, 0.2346], ["O", 0.0656, 0.1204, 0.0799], ["O", 0.3594, 0.5322, 0.8391], ["La", 0.029, 0.2134, 0.5901], ["La", 0.2666, 0.8944, 0.1063], ["La", 0.3252, 0.2181, 0.1022], ["La", 0.4926, 0.0521, 0.8516], ["La", 0.2398, 0.3974, 0.3866], ["O", 0.8144, 0.3828, 0.0067], ["N", 0.1796, 0.8732, 0.8167], ["O", 0.8362, 0.7338, 0.7182], ["O", 0.9381, 0.2421, 0.419], ["O", 0.6254, 0.5822, 0.2228], ["N", 0.7142, 0.8044, 0.112], ["O", 0.1748, 0.3225, 0.2107], ["O", 0.5152, 0.8598, 0.9437], ["La", 0.5409, 0.4118, 0.8751], ["La", 0.0929, 0.135, 0.2962], ["La", 0.1045, 0.5987, 0.5799], ["La", 0.071, 0.7215, 0.9212], ["O", 0.073, 0.8111, 0.1051], ["O", 0.4359, 0.8354, 0.2094], ["O", 0.6387, 0.4731, 0.5239], ["O", 0.0718, 0.5153, 0.4041], ["O", 0.2633, 0.6091, 0.2346], ["O", 0.3017, 0.7099, 0.633], ["La", 0.7971, 0.5852, 0.0864], ["La", 0.3534, 0.7439, 0.3869], ["O", 0.0243, 0.9941, 0.5829], ["La", 0.284, 0.5145, 0.0551], ["O", 0.9234, 0.0158, 0.887], ["La", 0.8865, 0.5017, 0.7942], ["La", 0.1997, 0.3905, 0.7923], ["O", 0.5632, 0.1231, 0.5287], ["O", 0.4189, 0.2895, 0.399], ["O", 0.9039, 0.501, 0.5958], ["O", 0.7701, 0.8838, 0.5278]]}, "run_times": ["r²SCAN and HSE06 on the channel's crystal in our DFT code (8 atoms): 8 s on 16 vCPUs (Intel Xeon).", "melt, quench and vibrations of the glass with PET-MAD, 6 runs (90 atoms): 1,530 to 3,086 s each on 4 vCPUs (AMD EPYC).", "r²SCAN relaxation of the glass in our DFT code, 6 runs (90 atoms): 169 to 448 s each on 16 vCPUs (AMD EPYC, Intel Xeon).", "levels of the glass in our DFT code, once with HSE06 and twice with dielectric-dependent PBE0, 6 runs (90 atoms): 265 to 980 s each on 16 vCPUs (AMD EPYC, Intel Xeon).", "melt and quench of the insulator on the channel with PET-MAD, 10 runs (262 atoms): 1,226 to 5,669 s each on 16 vCPUs (AMD EPYC, Intel Xeon).", "r²SCAN relaxation of the stack in our DFT code, 10 runs (358 atoms): 245 to 482 s each on 16 vCPUs (AMD EPYC, Intel Xeon)."]}